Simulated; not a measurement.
{"formula": "SrMoO3", "space_group": "C2/m", "property": "a calculation that gave no result", "of": {"calculation": "a search for hops in a learned potential", "settings": {"ion": "O", "by": "interstitial"}}, "method": {"name": "a search for hops in a learned potential, for the crystal as relaxed in r²SCAN+U (U = 2.7 eV on Mo)", "program": "UPET 0.3.1, and the DFT code"}, "notes": ["The remaining notes are on the crystal's structure and ground state.", "The gap in r²SCAN+U may be too narrow, but a U on Mo or W can also open a gap in a crystal that is really a metal.", "r²SCAN+U can choose the wrong magnetic order, or give one to a crystal that really has none.", "With a U, an order of the d orbitals can distort a crystal far more than it really does."], "caution": "The crystal's structure or ground state is in some doubt; see the notes after the results.", "structure": {"cell": {"a": 7.874, "b": 8.086, "c": 5.596, "beta": 133.94}, "sites": [["Sr", "4i", 0.2489, 0, 0.4986], ["Mo", "4e", 0.25, 0.25, 0], ["O", "4g", 0, 0.2223, 0], ["O", "4h", 0, 0.2142, 0.5], ["O", "4i", 0.3062, 0, 0.0582]], "relaxed_in": "r²SCAN+U (U = 2.7 eV on Mo)", "starting_structure": "a calculated one from the Materials Project"}, "ground_state": {"method": "r²SCAN+U", "program": "dft", "energy_above_hull_meV_per_atom": 9, "magnetic_order": "antiferromagnetic"}, "notes_on_the_results": {"notes": ["No barrier is given for interstitial O, since the search in the learned potential failed to reach the saddle of a hop that may decide the barrier. So DFT had no sound path to calculate. The search ran in the learned potential PET-OMat, in a supercell of 80 atoms that repeats every 11.2 Å, with the crystal's lattice held. The interstitial and its saddles were then relaxed again in a cell of 320 atoms (16.1 Å), whose energies are given. The potential has no notion of charge. In PET-OMat the perfect supercell is slightly unstable: relaxed from small random shifts, its atoms end up to 0.31 Å from their sites, and its energy falls by 5.3 meV per atom, or 0.43 eV in all. The hops are those of the distorted supercell, with one of each kind standing for the rest. The interstitial can rest in several forms. The lowest turned up only along one of the paths, and is a pair of O atoms 1.98 Å apart that share one O1 site. Form A, which is 0.09 eV higher, is a pair of O atoms 2.15 Å apart that share one O1 site. Form B, which is 0.19 eV higher, is a pair of O atoms 2.15 Å apart that share one O3 site. Energies are counted from the interstitial's lowest form. The interstitial's lowest hops are one from form A to form B, in which 3 atoms move together, by 1.32, 1.32 and 0.83 Å, with its saddle at 0.79 eV; one from form A to form A, in which 4 atoms move, but not in step, by 3.17, 3.09, 0.83 and 0.83 Å, at 0.85 eV; one from form A to form B, in which 3 atoms move together, by 1.35, 1.34 and 0.84 Å, at 0.89 eV; one from form A to form A, in which 3 atoms move together, by 4.33, 1.34 and 0.83 Å, at 0.97 eV; one from form B to form B, in which 4 atoms move, but not in step, by 3.84, 2.70, 1.32 and 0.84 Å, at 1.09 eV. Of 40 candidate hops, 9 were followed to a saddle. As the potential relaxes them, without DFT, the hops that it followed to a saddle cross the crystal along c at 0.85 eV, which is at best an upper limit. That figure doesn't count as a value. Halfway along, and roughly relaxed by the potential in the smaller cell, 2 hops whose saddles weren't reached lie at 0.35 eV and 1.44 eV. The search broke down there, so that is no result. Their bands had their highest images at 23.22 eV and 34.53 eV when given up, which is no result either. Every barrier, place, length and energy here, but the perfect crystal's, comes from structures that the learned potential relaxed and DFT didn't. Fixed settings of the search for hops, unless a run says otherwise: BFGS relaxes the defect's forms to 0.015 eV/Å or for 150 steps, whichever comes first. Each hop is first relaxed halfway along, in up to 5 of the roomiest ways past the atoms in between. Only hops that may bear on a barrier, and a few more, get a band, by one of those ways. Another way gets one only if its middle lies below that band's top, so a lower way can be missed. A band starts with 5 to 9 images between its ends, and has springs of 1 eV/Å² and the improved tangent. FIRE moves it to 0.3 eV/Å or for 25 steps, and then, with its top image climbing and looser limits for the others, to 0.04 eV/Å or for 80 steps. A band that passes a resting place is split there. A top image that hasn't settled is then moved on its own, by BFGS. A hop is given up if its ends relax to other places, if over 0.12 eV/Å is left on its top image, or if an atom jumps over 2.2 Å between images. In a larger cell BFGS relaxes each form and saddle to 0.01 eV/Å or for 110 steps, with a saddle kept from moving along its band. Any band still running 120 minutes into the search is stopped, and so is any relaxation at 180 minutes. Within one search, any second potential only recalculates the energies, with no atom moved, and its figures aren't given here.", "The remaining notes are on the crystal's structure and ground state.", "The crystal's relaxation began in space group Imma with 10 atoms in the primitive cell, and didn't keep that symmetry.", "The crystal lies 9 meV per atom above another structure of this formula, one from the Materials Project in space group P-1.", "Against the structure on which the magnetic orders were first compared, the lowest one's relaxation strains the crystal by up to 1.3% and shifts atoms by up to 0.09 Å."]}, "run_times": {"this_calculation": ["The learned potential PET-OMat, relaxations and nudged elastic bands for an interstitial's hops, then single points of the smaller cell in MACE-MPA-0 (81 atoms, at least 9 paths, minima and saddles relaxed again with 321 atoms): 1.9 h on 16 vCPUs (AMD EPYC)."]}}